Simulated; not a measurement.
{"conductor": "Ag (fcc)", "boundary": "Σ3 (11-1)/(-1-15)[1-10] asymmetric tilt boundary", "disorientation_deg": 60.0, "series": ["The resistance of grain boundaries in Ag (fcc): the misorientation of the (111) twin, on other planes through [1-10]", "The resistance of the Σ3 (11-1)/(-1-15)[1-10] asymmetric tilt boundary in cubic conductors"], "method": "Landauer transmission at zero bias between two semi-infinite perfect crystals, from plane-wave PAW DFT in our DFT code, in r²SCAN, PBEsol and LAK (the meta-GGA of Lebeda, Aschebrock and Kümmel), all on one structure. The junction's potential comes from a slab of 72 atoms, with about 15 Å or more of each crystal, k-points that span 38 Å or more, a Gaussian smearing of 0.1 eV and no search for lower electronic states. Each crystal's potential comes from a bulk run of its own. The plane waves fade out smoothly around 420 eV in r²SCAN, 330 eV in PBEsol and 570 eV in LAK. The conductance per area, G, is averaged over the electrons' energies at 300 K, with the atoms at rest, and is summed over 1,126 inequivalent k-points in r²SCAN, which the program refined. With G₁ and G₂ the perfect crystals' ballistic conductances, the specific resistance is 1/G − (1/G₁ + 1/G₂)/2, a formula that takes the arriving electrons' directions to be randomised. 1 fΩ m² is 10⁻¹⁵ Ω m². In r²SCAN, PBEsol and LAK we left out the program's second self-consistent run, at 300 K and on refined k-points.", "structure_found_by": "The clean boundary is flat, ordered and at 0 K. 18,865 trials on interatomic potentials, ranked by the learned potential PET-MAD, proposed its forms. r²SCAN relaxed the best in a periodic bicrystal, whose boundaries are about 14 Å apart, and this is the lowest that ended soundly, or the simplest that ties with it. It was then set between two perfect crystals at r²SCAN's lattice, which were held at the offset of that bicrystal's grains, and r²SCAN relaxed the 28 Å between them again, in a slab with about 7 Å or more of each.", "tests": "On 15 ordered grain boundaries in 11 conductors, 25 Å of each crystal in the slab changed the resistance by at most 0.5%. Relaxing a region about 10 Å thicker around each of those boundaries changed its resistance by at most 2%. As a second code, SIESTA with TBtrans repeated 200 of our smaller ordered boundaries in PBEsol, on the same structures and by the same formula. Of those, 95 had a guest, and 183 were drawn at random. It gave no result on 2 more. Our DFT code's whole resistance differed from SIESTA's by a median 1.3%, and by at most 20%.", "lab_check": "This method missed its lab check. As a share of what measured polycrystals show for each boundary crossed, which is itself uncertain by up to twofold, the median resistance of clean coincidence boundaries was about 90% in Al, 20% in Cu and 20% in Ni. Against less certain measurements it was about 50% in Au and 80% in Mo. Aluminium's coherent twin resisted 9 times as much as in its one measurement, in each of two programs. Earlier studies by this method missed too, as real boundaries in bulk metals resisted more than the calculated ones.", "doubts": ["Some of these results are doubtful; see the notes after them."], "results": {"r²SCAN": {"specific_resistance_fOhm_m2": 0.146, "conductance_per_fOhm_m2": 0.7702, "perfect_crystal's_ballistic_conductance_per_fOhm_m2": 0.868, "percent_of_channels_reflected": 11.3, "percent_that_must_reflect_for_want_of_a_channel_at_the_same_wavevector_of_this_cell": 3.5, "program's_estimate_of_the_k_sum's_error_in_the_conductance_percent": 0.2}, "PBEsol": {"specific_resistance_fOhm_m2": 0.162, "conductance_per_fOhm_m2": 0.7578, "perfect_crystal's_ballistic_conductance_per_fOhm_m2": 0.864, "percent_of_channels_reflected": 12.2, "percent_that_must_reflect_for_want_of_a_channel_at_the_same_wavevector_of_this_cell": 4.0, "program's_estimate_of_the_k_sum's_error_in_the_conductance_percent": 0.2}, "LAK": {"specific_resistance_fOhm_m2": 0.137, "conductance_per_fOhm_m2": 0.7764, "perfect_crystal's_ballistic_conductance_per_fOhm_m2": 0.869, "percent_of_channels_reflected": 10.6, "percent_that_must_reflect_for_want_of_a_channel_at_the_same_wavevector_of_this_cell": 3.0, "program's_estimate_of_the_k_sum's_error_in_the_conductance_percent": 0.3}}, "range_across_methods_as_percent_of_their_mean": 16.6, "resistivity_that_one_such_boundary_across_a_line_every_10_nm_would_add_uOhm_cm": {"r²SCAN": 1.46, "PBEsol": 1.62, "LAK": 1.37}, "copper_calculated_likewise": {"boundary": "Σ3 (11-1)/(-1-15)[1-10] asymmetric tilt boundary", "specific_resistance_fOhm_m2": {"r²SCAN": 0.12, "PBEsol": 0.12, "LAK": 0.122}, "this_boundary's_over_that": {"r²SCAN": 1.2, "PBEsol": 1.4, "LAK": 1.1}}, "the_boundary": {"about": "In r²SCAN, for the clean boundary in the periodic bicrystal. A bond joins atoms within 3.5 Å. An atom is disturbed if its neighbours lie, as a root mean square, over a tenth of the shortest bond from their places in either grain. The grains are distorted even in their middles, so the bicrystal's two boundaries interact. ", "lattice_constants_A": [4.105, 4.105, 4.105], "energy_J_m2": 0.433, "excess_volume_A3_per_A2": 0.14, "repeat's_area_A2": 21.9, "the_boundary's_plane_is": "no mirror or glide plane", "disturbed_atoms_per_nm2": 59.4, "net_bonds_missing_per_nm2": 4.6, "shortest_distances_A": {"bicrystal": {"Ag–Ag": 2.72}, "bulk": {"Ag–Ag": 2.9}}}, "its_electrons": {"method": "r²SCAN", "percent_reflected_at_0.15_eV_below_the_Fermi_level_at_it_and_0.15_eV_above": [10, 11, 12], "least_and_most_Bader_charge_e": {"between_the_crystals": {"Ag": [-0.02, 0.01]}, "in_the_lower_crystal": {"Ag": 0.0}}}, "structure": {"repeat_in_the_plane_A": [[2.9027, 0.0, 0.0], [1.4514, 7.5415, 0.0]], "lower_crystal": {"fills_the_heights_below_A": 0.274, "vectors_A": [[-1.4514, -2.5138, 0.0], [1.4514, -2.5138, 0.0], [0.0, -1.6759, 2.3701]], "atoms_A": [["Ag", 2.903, 0.838, 6.2]]}, "atoms_between_A": [["Ag", 2.903, 4.202, 1.451], ["Ag", 1.451, 1.688, 1.452], ["Ag", 1.451, 6.716, 1.451], ["Ag", 2.903, 2.537, 3.818], ["Ag", 1.451, 0.023, 3.818], ["Ag", 1.451, 5.05, 3.816], ["Ag", 2.903, 0.873, 6.184], ["Ag", 2.903, 5.897, 6.179], ["Ag", 1.451, 3.385, 6.183], ["Ag", 1.451, 6.745, 8.54], ["Ag", 2.903, 4.221, 8.547], ["Ag", 1.451, 1.719, 8.558], ["Ag", 1.451, 5.076, 10.889], ["Ag", 1.451, 0.062, 10.908], ["Ag", 2.903, 2.55, 10.961], ["Ag", 1.451, 6.795, 13.241], ["Ag", 2.903, 4.272, 13.245], ["Ag", 1.451, 1.698, 13.403], ["Ag", 2.903, 6.098, 15.556], ["Ag", 1.451, 3.479, 15.554], ["Ag", 2.903, 1.045, 16.059], ["Ag", 2.903, 4.373, 17.735], ["Ag", 2.903, 7.165, 18.179], ["Ag", 1.451, 2.299, 18.904], ["Ag", 1.451, 5.264, 19.932], ["Ag", 2.903, 0.47, 20.59], ["Ag", 2.903, 3.234, 21.327], ["Ag", 2.903, 6.078, 22.231], ["Ag", 1.451, 1.324, 22.957], ["Ag", 1.451, 4.1, 23.724], ["Ag", 1.451, 6.923, 24.559], ["Ag", 2.903, 2.172, 25.323], ["Ag", 2.903, 4.961, 26.095], ["Ag", 1.451, 0.227, 26.901], ["Ag", 1.451, 3.025, 27.68]], "upper_crystal": {"fills_the_heights_above_A": 28.067, "vectors_A": [[2.9027, 0.0, 0.0], [1.4514, 7.5415, 0.0], [0.0, 2.7931, 0.79]], "atoms_A": [["Ag", 2.903, 3.304, 21.351]]}}, "notes_on_the_results": {"doubts": ["Few or none of the search's random starts led straight to this form, so a lower one may well exist.", "A lower candidate was set aside, since its grains had distorted to their middles or its relaxation hadn't ended.", "The bicrystal in which it was searched was distorted even in its grains' middles, so thicker grains may have another form.", "Most of that bicrystal's atoms fit neither grain, so this is a wide layer, whose form may depend on the cell."]}, "run_times": ["r²SCAN relaxation between two leads, in our DFT code (53 atoms): 66 s on 16 vCPUs (AMD EPYC 9R45).", "r²SCAN transmission in our DFT code (72 atoms): 2,016 s on 16 vCPUs (AMD EPYC 9755).", "PBEsol transmission in our DFT code (72 atoms): 1,744 s on 16 vCPUs (AMD EPYC 9755).", "LAK transmission in our DFT code (72 atoms): 2,670 s on 16 vCPUs (AMD EPYC 9755)."]}